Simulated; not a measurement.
{"formula": "Sr4SCl6", "space_group": "P4_2/nmc", "property": "effective masses", "method": {"name": "r²SCAN+rVV10 without spin–orbit coupling or phonons, as the bare bands' conductivity masses, averaged over each edge's carriers at 300 K", "program": "The DFT code and BoltzTraP2 26.3.1", "known_error": "We have no test on bands as narrow as its holes', whose masses depend strongly on the functional, and whose real carriers often hop as small polarons, while in our tests the electrons' masses of 12 semiconductors were 8% off HSE06's."}, "notes": ["A carrier's mass is the harmonic mean over directions.", "The distance to the next band is the least at one k-point, among the states within 0.1 eV of the edge.", "A density-of-states mass gives the effective density of states at 300 K, and can lie under the conductivity mass where a band isn't parabolic.", "Values are capped at 50 mₑ. A heavier mass is only rough, and the interpolation's noise can make it far too light.", "The remaining notes are on the crystal's structure and ground state.", "The gap of a halide in r²SCAN+rVV10 is typically 25 to 35% too narrow, by our tests."], "structure": {"origin_choice": 2, "cell": {"a": 9.701, "c": 6.954}, "sites": [["Sr", "8g", 0.25, 0.0068, 0.0543], ["S", "2a", 0.75, 0.25, 0.75], ["Cl", "4d", 0.25, 0.25, 0.3091], ["Cl", "8f", 0.5368, 0.4632, 0.25]], "relaxed_in": "r²SCAN+rVV10", "starting_structure": "a calculated one from the Alexandria database"}, "values": {"electron_mass_mₑ": 0.44, "electron_masses_by_direction_mₑ": {"in the ab plane": 0.46, "along c": 0.4}, "electron_density_of_states_mass_mₑ": 0.43, "effective_density_of_conduction_states_at_300_K_per_cm3": 7.1e+18, "conduction_bottom_at": "Γ", "distance_to_the_next_conduction_band_eV": 0.59, "hole_mass_mₑ": 36, "hole_masses_by_direction_mₑ": {"in the ab plane": 29, "along c": "over 50"}, "hole_density_of_states_mass_mₑ": 22, "effective_density_of_valence_states_at_300_K_per_cm3": 2.6e+21, "valence_top_at": "Γ", "distance_to_the_next_valence_band_eV": 0.0}, "ground_state": {"method": "r²SCAN+rVV10", "program": "dft", "energy_above_hull_meV_per_atom": 51, "magnetic_order": "none"}, "notes_on_the_results": {"notes": ["Holes, whose edge lies at Γ: 28.8 mₑ in the ab plane and 68 along c, with a harmonic mean of 35.7. Their density-of-states mass, with all bands and valleys, is 22.2 mₑ. At the edge's own wavevector, the next band lies 0.02 eV lower. Among the states within 0.1 eV of the edge, that vertical distance falls to zero."]}, "run_times": {"this_property": ["r²SCAN+rVV10 single point with band energies, 6 runs (22 atoms, 16 k-points): from 15 s (bands at 15 k-points) to 80 s (bands at 320 k-points) on 16 vCPUs, summing to 3.1 min.", "r²SCAN+rVV10 single point with band energies (22 atoms, 16 k-points, bands at 1 k-point): 14 s on 4 vCPUs (Intel Xeon).", "BoltzTraP2, band interpolation and Boltzmann transport (22 atoms, 7 bands, 143 irreducible k-points): 4 s on 4 vCPUs (Intel Xeon).", "Together these used 51 vCPU-minutes."]}}